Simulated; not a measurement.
{"formula": "NbVFe", "space_group": "Imma", "property": "phonon-limited electrical resistivity", "method": {"name": "An attempt at harmonic phonons and their coupling to the electrons by linear response in r²SCAN, without spin–orbit coupling, and then at the Boltzmann equation, whose result our own script scales to the converged plasma energy", "program": "dft", "known_error": "In our tests it gave 0.35 to 1.6 times the measured resistivities of 37 compounds, and typically 0.85 times."}, "notes": ["Nb and V are ordered here on sites with like surroundings, over which a real sample may mix them at random. The resistivity is the ordered model's. Scattering by disorder is left out, and can far outweigh the phonons', so the disordered alloy's may be many times higher.", "The remaining notes are on the crystal's structure and ground state.", "r²SCAN puts the magnetic metals Cr, Fe and Co too low in energy beside many of their compounds, so one that has been made can seem unstable, most of all where that element is among its competing phases.", "r²SCAN can give a metal moments that are too large, or that the real one lacks, and can choose the wrong order."], "caution": "Some of these results are doubtful; see the notes after them.", "values": {"resistivity_300K_microohm_cm": null}, "structure": {"cell": {"a": 4.965, "b": 4.939, "c": 6.965}, "sites": [["Nb", "4e", 0, 0.25, 0.6257], ["V", "4c", 0.25, 0.25, 0.25], ["Fe", "4a", 0, 0, 0]], "relaxed_in": "r²SCAN", "starting_structure": "a calculated one from the Alexandria database"}, "ground_state": {"method": "r²SCAN", "program": "dft", "energy_above_hull_meV_per_atom": 18, "magnetic_order": "ferrimagnetic", "kind_of_order_is_decided_in_this_method": false}, "notes_on_the_results": {"notes": ["No value is given. The ground state has moments, which a run in PBEsol didn't keep, and this calculation is of the crystal without them.", "The run's numbers follow all the same. They may be far off.", "The DFT code relaxed the crystal again in r²SCAN, where its volume is 3.5% smaller and its cell's proportions change by 7%. Linear response gave its harmonic phonons and their coupling to the electrons, on a mesh that stands for a supercell 12 Å wide. The electrons' smearing of 0.4 eV, with which the phonons were calculated, can hide a weak charge-density wave. For the sums over the Fermi surface, the phonons and their coupling were interpolated onto a much denser mesh.", "By the Boltzmann equation, phonons give a perfect crystal 83.9 μΩ cm at 300 K, as the inverse of its mean conductivity. It is 81.8 along a, 94.1 along b and 77.5 along c.", "Carriers, in r²SCAN: a plasma energy of 3.25 eV, 0.95 states per eV per atom at the Fermi level, and a root mean square speed of 0.24 × 10⁶ m/s. The plasma energy is a root mean square over directions. It is 3.27 along a, 3.12 along b and 3.36 along c.", "Scattering: λ = 0.73, and λ_tr = 0.76 with each collision counted by how much it turns the current. Half of λ_tr comes from phonons under 19.7 meV. The lifetime, by Drude's formula, is 5.51 fs.", "In μΩ cm, the resistivity is 1207 λ_tr over the square of the plasma energy in eV, times 0.94 for how fully 300 K excites the phonons, and times 1.03 for the rest: the current favours the states that scatter least, and the bands change within kT of the Fermi level. With only the temperature and the phonons' excitation changed, as in Ziman's formula, it rises by 0.372% per K at 300 K, and falls to 11.3 μΩ cm at 77 K, where that formula errs high. Half of the resistivity at 77 K comes from phonons under 16.4 meV.", "The mean free path, weighted by the current, is 1.76 nm. That is so short that a real crystal's resistivity would begin to saturate, below this value. A square wire 8 nm wide along c, the best of three directions at right angles, would have 89.0 μΩ cm, if its walls scatter every electron diffusely. Wires in other directions may differ: in our two tests on cubic metals, they gave up to 7% more in NiAl, and about twice as much in ReO₃.", "By Drude's formula, the resistivity is scaled from the plasma energy on the Fermi surface's mesh to the converged one. The mean free path isn't scaled, and its change with the mesh isn't given. With an eighth of the points on the mesh for the Fermi surface, the resistivity comes out within 1%, and the wire's differs by under 1%. The density of states on the mesh for the Fermi surface is 3% below the converged one, so λ is probably about as much too low. The figure that is given for the states at the Fermi level is the converged one, and not the mesh's. The phonons' own mesh wasn't refined. At q = (0, 0.5, 0.5) and q = (0.5, 0, 0.5) in the reciprocal axes of the cell that is given, where a distortion would double the primitive cell, the phonons are merely interpolated, so an instability there could be missed.", "The remaining notes are on the crystal's structure and ground state.", "Another structure of this formula, one built by analogy with a form of NbVNi, in space group Amm2, lies 12 meV per atom below the crystal.", "The magnetic order is undecided, since the lowest states are too close to rank with confidence."]}, "run_times": {"this_property": ["r²SCAN single point, 2 runs (6 atoms): 6 s (5×5×5 k-mesh) and 24 s (10×10×10 k-mesh) on 4 vCPUs (Intel Xeon).", "r²SCAN relaxation (6 atoms, 432 k-points, 7 steps): 22 s on 4 vCPUs (Intel Xeon).", "r²SCAN DFPT electron–phonon coupling with its ground state, Boltzmann resistivity and Eliashberg equations (6 atoms, 432 k-points, 16-point q-mesh, 8,192-point fine k- and q-mesh): 16 min on 60 vCPUs (AMD EPYC).", "Together these used 17 vCPU-hours."]}}